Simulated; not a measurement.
{"formula": "La4RuAg2", "space_group": "C2/m", "property": "Mössbauer parameters", "of": {"nucleus": "99Ru"}, "method": {"name": "r²SCAN", "program": "dft", "known_error": "In our tests its isomer shifts missed 11 measured ones by 0.06 mm/s on average, of a range of 1.9."}, "notes": ["The parameters are for atoms at rest. Velocities are for the γ ray of 89.4 keV. The coupling is eQVzz, for the excited level's tabulated quadrupole moment Q of +231 mb (Stone, IAEA, INDC(NDS)-0833, 2021).", "The isomer shift is against Ru metal, from the density at the nucleus by a straight line that is fitted to the measured shifts of 11 sites. Four of those are complex ions, which we calculated in salts of our own choice. We haven't compared this nucleus's calculated couplings with measured ones."], "structure": {"cell": {"a": 14.552, "b": 4.916, "c": 6.08, "beta": 105.56}, "sites": [["La", "4i", 0.1385, 0, 0.7791], ["La", "4i", 0.4152, 0, 0.7396], ["Ru", "2a", 0, 0, 0], ["Ag", "4i", 0.2276, 0, 0.3329]], "relaxed_in": "r²SCAN", "starting_structure": "a calculated one from the Alexandria database"}, "values": {"sites": {"Ru": {"isomer_shift_mm_per_s": 0.28, "quadrupole_coupling_mm_per_s": 0.86, "Vzz_1e21_V_per_m2": 11.1, "asymmetry": 0.6, "Vzz_axis": "towards a neighbouring La"}}}, "ground_state": {"method": "r²SCAN", "program": "dft", "energy_above_hull_meV_per_atom": 60, "magnetic_order": "none"}, "notes_on_the_results": {"notes": ["By Löwdin's projections, Ru's d orbitals hold 7.51 electrons, and dxy + dx²−y² − (dxz + dyz)/2 − dz² is +0.06, with z along the axis of Vzz. These counts move charge from anions to cations, so they compare only between sites with like neighbours, and to about 0.03 electron. A positive imbalance makes Vzz more positive, but uneven p orbitals, which aren't counted, often outweigh it."]}, "run_times": {"this_property": ["r²SCAN single point with electric field gradients, 2 runs (7 atoms): 14 s (1,024 k-points) and 48 s (2,304 k-points) on 16 vCPUs (AMD EPYC).", "r²SCAN single point (7 atoms, 420 k-points): 9 s on 16 vCPUs (AMD EPYC).", "Together these used 19 vCPU-minutes."]}}